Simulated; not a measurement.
{"formula": "Ba2Pt3InSn4", "space_group": "P-4m2", "property": "relaxed structure and formation energy", "method": {"name": "r²SCAN", "program": "our DFT code", "known_error": "On alloys and other crystals with few anions or none in our tests, it missed measured formation enthalpies by 0.05 eV per atom and volumes by 1.5% on average. Its competing phases and elements may have used any of our builds. Put on one zero, their energies agreed within 0.13 meV per atom in nine of ten, but about one magnetic run in fifty ended in another state."}, "notes": ["A learned potential took the relaxation's first steps, and DFT finished it. No distortion of lower symmetry was looked for, except any that an order of spins or orbitals brings, so the crystal may be unstable against one.", "The values with spin–orbit coupling rest on a further run, with no atom moved. All the others leave it out. In our tests on six compounds, our DFT code and VASP differed by 0.01 eV per atom on average in the coupling's effect on the formation energy.", "The hull is built from a list of measured and predicted phases of these elements, in the same method. Most of those were relaxed by a learned potential and then loosely by DFT, which in a few left the potential's cell as it was.", "In our tests the cohesive energies of 22 transition metals missed by 0.4 eV per atom on average, and a compound carries its elements' errors in proportion.", "The states at the Fermi level are averaged over about 0.1 eV.", "A label such as Pt1 counts that element's sites, in the structure's order.", "The formation energy is relative to bcc Ba, fcc Pt, tetragonal In and grey Sn.", "Our list of phases has no other structure of this formula, so none was compared.", "r²SCAN puts grey tin, the reference for Sn, about 0.1 eV per atom too far below white tin, the metal (against the real difference in Mehl et al., arXiv:2010.07168). So a metal's formation energy can be about 0.1 eV too high for each Sn atom, as our fit to measured intermetallics also finds, with a wide scatter. That changes its energy above the hull only where elemental Sn is a competing phase."], "structure": {"cell": {"a": 4.763, "c": 11.148}, "sites": [["Ba", "2g", 0, 0.5, 0.2519], ["Pt", "1a", 0, 0, 0], ["Pt", "2g", 0, 0.5, 0.6165], ["In", "1b", 0.5, 0.5, 0], ["Sn", "1c", 0.5, 0.5, 0.5], ["Sn", "1d", 0, 0, 0.5], ["Sn", "2g", 0, 0.5, 0.8579]], "relaxed_in": "r²SCAN", "before_relaxation": {"source": "a calculated one from the Alexandria database", "space_group": "P-4m2", "cell": {"a": 4.771, "c": 11.357}, "sites": [["Ba", "2g", 0, 0.5, 0.2522], ["Pt", "1a", 0, 0, 0], ["Pt", "2g", 0, 0.5, 0.6186], ["In", "1b", 0.5, 0.5, 0], ["Sn", "1c", 0.5, 0.5, 0.5], ["Sn", "1d", 0, 0, 0.5], ["Sn", "2g", 0, 0.5, 0.8568]]}}, "values": {"formation_energy_eV_per_atom": -0.775, "energy_above_hull_meV_per_atom": 27, "cohesive_energy_eV_per_atom": 4.43, "band_gap_eV": 0.0, "states_at_fermi_level_per_eV_per_atom": 0.4, "unenhanced_sommerfeld_coefficient_mJ_per_K2_per_mol_of_atoms": 0.95, "density_g_per_cm3": 9.52, "volume_Å3_per_atom": 25.29, "magnetic_order": "none", "formation_energy_with_spin_orbit_eV_per_atom": -0.754, "band_gap_with_spin_orbit_eV": 0.0, "states_at_fermi_level_with_spin_orbit_per_eV_per_atom": 0.41, "dimensions_of_bonding": 3, "is_polar": false, "nearest_neighbours_Å": {"Pt–Sn": 2.69, "In–Sn": 2.86, "Ba–Sn": 3.58}, "neighbours": {"Ba": "8 Sn (4 at 3.58 and 4 at 3.65 Å), 6 Pt (4 at 3.67 and 2 at 3.68 Å) and 2 In at 3.68 Å", "Pt1": "4 Sn at 2.86 Å, 4 In at 3.37 Å and 4 Ba at 3.68 Å", "Pt2": "5 Sn (1 at 2.69 and 4 at 2.71 Å) and 4 Ba at 3.67 Å", "In": "4 Sn at 2.86 Å, 4 Pt at 3.37 Å and 4 Ba at 3.68 Å", "Sn1 and Sn2": "4 Pt at 2.71 Å, 4 Sn at 3.37 Å and 4 Ba at 3.65 Å", "Sn3": "3 Pt (1 at 2.69 and 2 at 2.86 Å), 2 In at 2.86 Å and 4 Ba at 3.58 Å"}, "lowest_mixture_of_other_formulas": [{"formula": "BaPt2Sn2", "space_group": "P2_1/m", "share_of_atoms": 0.5, "formation_energy_eV_per_atom": -0.869, "structure_is_from": "OQMD"}, {"formula": "BaPtSn3", "space_group": "I4mm", "share_of_atoms": 0.25, "formation_energy_eV_per_atom": -0.734, "structure_is_from": "the Materials Project"}, {"formula": "BaPtIn2Sn", "space_group": "I4mm", "share_of_atoms": 0.25, "formation_energy_eV_per_atom": -0.735, "structure_is_by_analogy": true}], "energy_above_that_mixture_meV_per_atom": 27}, "notes_on_the_results": {"notes": ["No lower state came from starting with parallel spins."]}, "run_times": {"relaxation_and_ground_state": ["The learned potential PET-MAD, first guess at the structure, which DFT may not use (10 atoms): 13 s on 4 vCPUs (AMD EPYC).", "Our DFT code, r²SCAN single point, 5 runs (10 atoms): from 13 s (128 k-points, light settings) to 32 s (384 k-points) on 4 vCPUs (AMD EPYC), summing to 1.8 min.", "Our DFT code, r²SCAN relaxation (10 atoms, 144 k-points, 4 steps): 28 s on 4 vCPUs (AMD EPYC).", "Our DFT code, r²SCAN relaxation (10 atoms, 384 k-points, 5 steps): 18 s on 16 vCPUs (AMD EPYC).", "Our DFT code, r²SCAN single point with band energies (10 atoms, 192 k-points, bands at 101 k-points): 18 s on 16 vCPUs (AMD EPYC).", "Our DFT code, r²SCAN single point with density of states (10 atoms, 72 k-points, 576-point k-mesh for the density of states): 32 s on 4 vCPUs (AMD EPYC).", "Our DFT code, r²SCAN+SOC single point with density of states (10 atoms, 72 k-points, 576-point k-mesh for the density of states): 34 s on 16 vCPUs (AMD EPYC).", "Together these used 31 vCPU-minutes."]}}